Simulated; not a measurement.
{"formula": "Ba4IrPd", "space_group": "C2/c", "property": "one free layer's structure and bands, and the energy to peel it off the crystal", "method": {"name": "r²SCAN+rVV10", "program": "dft", "known_error": "In our tests its exfoliation energies lay within the wide scatter of measurements for three crystals and 35% under the one measurement for a fourth, and of gapless layers only graphene has been compared, whose work function it put 0.3 eV too low."}, "notes": ["Energies are for each Å² that the layer has in the crystal.", "The layer's values leave out spin–orbit coupling.", "The layer was relaxed with about 14 Å of vacuum between its images, keeping its symmetry, and wasn't tested for distortions or unstable vibrations. Its cell is converged to about 0.3% by its stress, with any steps made between relaxations in fixed cells.", "The space group and the ground state are the bulk crystal's, as are the sizes of the errors in the later notes, though their warnings about the method hold for the layer too."], "caution": "Some of these results are doubtful; see the notes after them.", "values": {"exfoliation_energy_meV_per_Å2": 33.5, "exfoliation_energy_meV_per_atom": 159, "layer_band_gap_eV": 0.0, "layer_states_at_fermi_level_per_eV_per_atom": 0.74, "layer_work_function_eV": 2.44, "layer_magnetic_order": null, "layer_thickness_between_outermost_nuclei_Å": 6.73, "layer_strain_when_freed_percent": {"least": -2.3, "greatest": -1.5}, "layer_spacing_in_the_crystal_Å": 8.81, "shortest_contact_between_layers_Å": 4.38}, "structure": {"free_layer": {"layer_group_in_its_standard_setting": "p112/a", "cell": {"a": 7.575, "b": 7.596, "gamma": 107.76}, "columns": ["element", "x", "y", "height_Å"], "atoms": [["Ba", 0.5142, 0.7607, -3.365], ["Ba", 0.9858, 0.2393, -3.365], ["Ba", 0.0006, 0.76, -0.86], ["Ba", 0.4994, 0.24, -0.86], ["Ba", 0.5006, 0.76, 0.86], ["Ba", 0.9994, 0.24, 0.86], ["Ba", 0.0142, 0.7607, 3.365], ["Ba", 0.4858, 0.2393, 3.365], ["Ir", 0.75, 0.0, -1.464], ["Ir", 0.25, 0.0, 1.464], ["Pd", 0.25, 0.5, -1.384], ["Pd", 0.75, 0.5, 1.384]], "relaxed_in": "r²SCAN+rVV10"}, "bulk_crystal": {"cell": {"a": 9.154, "b": 17.613, "c": 7.714, "beta": 126.21}, "sites": [["Ba", "8f", 0.2372, 0.1858, 0.2482], ["Ba", "8f", 0.2406, 0.0502, 0.738], ["Ir", "4e", 0, 0.0813, 0.25], ["Pd", "4e", 0, 0.5766, 0.25]], "relaxed_in": "r²SCAN+rVV10", "starting_structure": "a calculated one from the Alexandria database"}}, "ground_state": {"method": "r²SCAN+rVV10", "program": "dft", "energy_above_hull_meV_per_atom": 64, "magnetic_order": "ferromagnetic", "kind_of_order_is_decided_in_this_method": false}, "notes_on_the_results": {"notes": ["Those differ slightly, which adds to the error of any difference between the runs, and can by itself fail a check.", "The crystal's moments died in the free layer, and its values are without them. But its runs passed through a lower state on the way, so it may well be magnetic, and no order is given.", "The shortest contact between the crystal's layers is Ba–Ba, which may be partly a chemical bond, unlike those in the van der Waals crystals of our tests.", "The remaining notes are on the crystal's structure and ground state.", "The magnetic order is undecided, since a rougher run with opposed spins, which are slight within the atomic spheres, ended near or below parallel spins and wasn't followed up. DFT often gives a metal weak moments that the real one lacks, so this one's may not be real."]}, "run_times": {"this_property": ["r²SCAN+rVV10 single point, 5 runs (12 atoms, 392 k-points, spin-polarised): 2.0 to 2.9 min each on 16 vCPUs (AMD EPYC), summing to 12 min.", "r²SCAN+rVV10 single point, 4 runs (12 atoms, cell with vacuum): from 41 s (64 k-points) to 13 min (49 k-points, spin-polarised) on 16 vCPUs (AMD EPYC), summing to 22 min.", "r²SCAN+rVV10 relaxation in a fixed cell, 6 runs (12 atoms, 49 k-points, cell with vacuum): from 99 s (3 steps) to 13 min (spin-polarised, 5 steps) on 16 vCPUs (AMD EPYC), summing to 23 min.", "r²SCAN+rVV10 single point with band energies (12 atoms, 64 k-points, bands at 110 k-points, cell with vacuum): 76 s on 16 vCPUs (AMD EPYC).", "Together these used 16 vCPU-hours."]}}